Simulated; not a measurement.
{"formula": "ScRu2RhGa4", "space_group": "R-3m", "property": "plasma frequency and Fermi velocity", "method": {"name": "r²SCAN", "program": "The DFT code and BoltzTraP2 26.3.1", "known_error": "In our tests on 28 metals, its plasma frequencies missed the measured ones by 13% in the median and were mostly too high, most of all in the magnets Fe and FeSn, at 1.7 and 2.6 times the measured."}, "notes": ["BoltzTraP2 interpolated the bands from 208 irreducible k-points. The sums over the Fermi surface are at 300 K, without spin–orbit coupling. The plasma frequency is Drude's, unscreened. All electrons are taken to have one mean free path λ, which isn't calculated. Correlations that make electrons heavier are left out."], "values": {"plasma_frequency_eV": 4.67, "rms_fermi_velocity_1e5_m_per_s": 6.77, "resistivity_times_mean_free_path_1e-16_ohm_m2": 15.5, "lowest_plasma_frequency_eV": 2.6, "highest_plasma_frequency_eV": 5.42, "resistivity_times_mean_free_path_along_best_axis_1e-16_ohm_m2": 11.5, "resistivity_times_mean_free_path_along_worst_axis_1e-16_ohm_m2": 51.6}, "structure": {"cell": {"a": 4.296, "c": 21.739}, "sites": [["Sc", "3a", 0, 0, 0], ["Ru", "6c", 0, 0, 0.2509], ["Rh", "3b", 0, 0, 0.5], ["Ga", "6c", 0, 0, 0.1308], ["Ga", "6c", 0, 0, 0.3833]], "relaxed_in": "r²SCAN", "starting_structure": "a calculated one from the Alexandria database"}, "ground_state": {"method": "r²SCAN", "program": "dft", "energy_above_hull_meV_per_atom": 91, "magnetic_order": "none"}, "notes_on_the_results": {"notes": ["The plasma frequency is 5.42 eV in the ab plane and 2.60 along c, with a root mean square of 4.67. On their own k-mesh, these sums have 0.26 states per eV and atom at the Fermi level.", "The resistivity times λ is 11.5 × 10⁻¹⁶ Ω m² in the ab plane and 51.6 along c, with a harmonic mean of 15.5."]}, "run_times": {"this_property": ["r²SCAN single point with band energies (8 atoms, 400 k-points, bands at 88 k-points): 14 s on 4 vCPUs (Intel Xeon).", "r²SCAN single point with band energies, 2 runs (8 atoms, 400 k-points): 8 s (bands at 208 k-points) and 8 s (bands at 320 k-points) on 16 vCPUs (AMD EPYC).", "BoltzTraP2, band interpolation and Boltzmann transport, 2 runs (8 atoms): 6 s (6 bands, 88 irreducible k-points) and 6 s (5 bands, 208 irreducible k-points) on 4 vCPUs (AMD EPYC).", "Together these used 6.0 vCPU-minutes."]}}